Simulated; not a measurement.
{"formula": "Fe11O12", "space_group": "P-1", "property": "effective masses", "method": {"name": "r²SCAN+U without spin–orbit coupling or phonons, as the bare bands' conductivity masses, averaged over each edge's carriers at 300 K", "program": "The DFT code and BoltzTraP2 26.3.1"}, "notes": ["A carrier's mass is the harmonic mean over directions.", "The distance to the next band is the least at one k-point, among the states within 0.1 eV of the edge.", "The moments are held in their order, which a real crystal may have lost at 300 K. Another order, even of nearly the same energy, can halve or double a heavy mass.", "Values are capped at 50 mₑ. A heavier mass is only rough, and the interpolation's noise can make it far too light.", "The calculated cell is nearly 24 copies of a smaller one. That folds the bands, so the next band can be the same one, brought from another wavevector.", "These masses can depend strongly on the U, and with the same U two codes differed by a quarter in one of our tests. Real carriers in such a crystal may hop as small polarons, which are left out.", "The remaining notes are on the crystal's structure and ground state.", "In our tests on oxides, the gap in r²SCAN with a U missed measured ones by 0.5 eV on average, and was about as often too wide as too narrow.", "r²SCAN+U can choose the wrong magnetic order, or give one to a crystal that really has none."], "caution": "Some of these results are doubtful; see the notes after them.", "structure": {"cell": {"a": 6.153, "b": 6.776, "c": 6.714, "alpha": 72.2, "beta": 63.88, "gamma": 76.33}, "sites": [["Fe", "1a", 0, 0, 0], ["Fe", "2i", 0.0908, 0.3165, 0.1711], ["Fe", "2i", 0.1719, 0.6724, 0.3316], ["Fe", "2i", 0.2678, 0.9974, 0.4784], ["Fe", "2i", 0.3375, 0.3247, 0.6823], ["Fe", "2i", 0.4074, 0.6807, 0.8423], ["O", "2i", 0.0568, 0.6566, 0.0777], ["O", "2i", 0.0848, 0.9947, 0.2646], ["O", "2i", 0.2276, 0.3453, 0.4137], ["O", "2i", 0.2946, 0.6639, 0.5949], ["O", "2i", 0.3824, 0.9866, 0.7466], ["O", "2i", 0.4549, 0.358, 0.9158]], "relaxed_in": "r²SCAN+U (U = 2.5 eV on Fe)", "starting_structure": "a calculated one from the Materials Project"}, "values": {"electron_mass_mₑ": "over 50", "electron_masses_by_direction_mₑ": {"at 15° from the normal to the ac plane": "over 50", "at 5° from a": "over 50", "normal to the ab plane": "over 50"}, "electron_density_of_states_mass_mₑ": 24, "effective_density_of_conduction_states_at_300_K_per_cm3": 2.9e+21, "distance_to_the_next_conduction_band_of_its_spin_eV": 0.0, "hole_mass_mₑ": "over 50", "hole_masses_by_direction_mₑ": {"at 11° from the normal to the ab plane": 22, "at 16° from [1−10]": "over 50", "at 21° from [110]": "over 50"}, "hole_density_of_states_mass_mₑ": 23, "effective_density_of_valence_states_at_300_K_per_cm3": 2.7e+21, "distance_to_the_next_valence_band_of_its_spin_eV": 0.0}, "ground_state": {"method": "r²SCAN+U", "program": "dft", "energy_above_hull_meV_per_atom": 40, "magnetic_order": "antiferromagnetic"}, "notes_on_the_results": {"notes": ["Electrons: 63 mₑ at 15° from the normal to the ac plane, 99 at 5° from a and 1200 normal to the ab plane, with a harmonic mean of 110. Their density-of-states mass, with all bands and valleys, is 23.8 mₑ. At the edge's own wavevector, the next band of its spin lies 0.06 eV higher. Among the states within 0.1 eV of the edge, that vertical distance falls to zero.", "Holes: 22.1 mₑ at 11° from the normal to the ab plane, 160 at 16° from [1−10] and 350 at 21° from [110], with a harmonic mean of 55. Their density-of-states mass, with all bands and valleys, is 22.7 mₑ. At the edge's own wavevector, the next band of its spin lies 0.05 eV lower. Among the states within 0.1 eV of the edge, that vertical distance falls to zero.", "The remaining notes are on the crystal's structure and ground state.", "The lowest calculated mixture of competing phases rests on the fitted energy of Fe, with which that metal's compounds are usually off by 0.1 eV for each of its atoms, and seldom by over 0.3. Alloys and other metal-rich compounds of Fe are left out in r²SCAN+U, and one of them might lower the mixture."], "on_the_method": {"known_error": "We have no test on magnets or on bands as narrow as its electrons' and holes', whose masses depend strongly on the functional and the U, and whose real carriers often hop as small polarons."}}, "run_times": {"this_property": ["r²SCAN+U single point with band energies, 7 runs (46 atoms, 100 k-points, spin-polarised): from 90 s (bands at 1 k-point) to 4.2 min (bands at 160 k-points) on 16 vCPUs (AMD EPYC), summing to 22 min.", "BoltzTraP2, band interpolation and Boltzmann transport (46 atoms, 26 bands, 199 irreducible k-points): 5 s on 4 vCPUs (AMD EPYC).", "Together these used 5.9 vCPU-hours."]}}